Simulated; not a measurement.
{"formula": "Na2Mg2WO6", "space_group": "C2/m", "property": "orbital make-up of the electronic states", "method": {"name": "r²SCAN, with Löwdin's projections of the states", "program": "our DFT code", "known_error": "In our tests on 61 crystals, our DFT code and VASP agreed within 0.05 eV on a centre and 1 point on a share nine times in ten, but another choice of orbitals often changes a share by 10 to 60% of itself, and typically moves a centre by 0.1 eV, or by 0.3 for an early metal's d and 0.7 for a metal's p."}, "notes": ["Our DFT code projects the states on free atoms' orbitals, made orthogonal by Löwdin's method, and our own script averages over energy, so counts and shares are approximate.", "A shell's centre is the mean energy of the middle 80% of its filled states, over all its element's atoms, and its marks are the means around their 10% and 90% points. Its count includes its share of the bonds, so a formally empty shell has one too.", "What a shell has below the lowest energy that is counted, as in the 2s bands of N, O and F, is left out, so its count can be short.", "Energies are from the valence-band top, and states are counted down to −12 eV. A shell may have gaps between its marks, so its centre is a mean and needn't be a level. Weight in a distant band can pull a mark far out, and the centre too.", "The shares of the highest filled and the lowest empty state are means over any states that are degenerate with them. Those within 0.3 eV can differ, since a flatter band nearby can outweigh that state.", "The rest of the states lies in shells that aren't named, such as most elements' outer s, or in no orbital, as between the atoms. Most metals' empty p shells aren't projected on, so their neighbours' counts and shares take in part of that weight.", "These states are calculated without spin–orbit coupling, which would split W 5d.", "The remaining notes are on the crystal's structure and ground state.", "In a wide-gap oxide of Ti, V, Nb, Ta, Mo or W, the gap in r²SCAN is typically 0 to 15% below the measured edge of absorption, by our tests."], "structure": {"cell": {"a": 5.29, "b": 8.944, "c": 5.755, "beta": 109.2}, "sites": [["Na", "4g", 0, 0.1751, 0], ["Mg", "4h", 0, 0.3362, 0.5], ["W", "2c", 0, 0, 0.5], ["O", "4i", 0.2376, 0, 0.3081], ["O", "8j", 0.2191, 0.1577, 0.6948]], "relaxed_in": "r²SCAN", "starting_structure": "a calculated one from the Alexandria database"}, "values": {"filled_shells": {"W 5d": {"electrons_per_atom": 3.0, "centre_eV": -4.09, "lower_mark_eV": -4.7, "upper_mark_eV": -3.0}, "O 2p": {"electrons_per_atom": 5.2, "centre_eV": -1.84, "lower_mark_eV": -4.2, "upper_mark_eV": -0.4}}, "shares_within_0.3_eV_of_the_valence_band_top_percent": {"O 2p": 98, "the rest": 2}, "shares_within_0.3_eV_of_the_conduction_band_bottom_percent": {"W 5d": 65, "O 2p": 25, "the rest": 10}, "shares_of_the_highest_filled_state_percent": {"O 2p": 99, "the rest": 1}, "shares_of_the_lowest_empty_state_percent": {"W 5d": 68, "O 2p": 20, "the rest": 12}}, "ground_state": {"method": "r²SCAN", "program": "our DFT code", "energy_above_hull_meV_per_atom": 74, "magnetic_order": "none"}, "run_times": {"this_property": ["Our DFT code, r²SCAN single point with density of states (11 atoms, 180 k-points, 1,690-point k-mesh for the density of states): 15 s on 16 vCPUs (Intel Xeon)."]}}